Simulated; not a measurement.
{"formula": "Sr2AgCuS2F2", "space_group": "P-4m2", "property": "piezoelectric response", "method": {"name": "r²SCAN, from the Berry phases and stresses of strained cells, the Born charges and the vibrations at Γ, at 0 K", "program": "dft", "known_error": "In our tests of r²SCAN on three crystals like wurtzite, d₃₃ was 2 to 20% from the measured one, and a soft crystal's coefficients, or those whose electrons' and atoms' parts largely cancel, can be much further off."}, "notes": ["The remaining notes are on the crystal's structure and ground state.", "r²SCAN puts Cu's and Ag's filled d levels too high, so such a compound's gap is typically 0.6 to 1.1 eV too narrow, and can close."], "structure": {"cell": {"a": 4.007, "c": 8.908}, "sites": [["Ag", "1a", 0, 0, 0], ["Sr", "2g", 0, 0.5, 0.3386], ["Cu", "1b", 0.5, 0.5, 0], ["S", "2g", 0, 0.5, 0.8206], ["F", "1c", 0.5, 0.5, 0.5], ["F", "1d", 0, 0, 0.5]], "relaxed_in": "r²SCAN", "starting_structure": "a calculated one from the Open Quantum Materials Database"}, "values": {"largest_longitudinal_e_C_per_m2": null, "largest_longitudinal_d_pC_per_N": null, "largest_shear_d_pC_per_N": null, "size_of_hydrostatic_d_pC_per_N": null, "largest_longitudinal_g_mV_m_per_N": null, "largest_thickness_coupling_k2_percent": null, "largest_shear_thickness_coupling_k2_percent": null, "largest_clamped_film_e31f_C_per_m2": null, "largest_harvesting_figure_GPa": null, "e_C_per_m2": null, "d_pC_per_N": null}, "ground_state": {"method": "r²SCAN", "program": "dft", "energy_above_hull_meV_per_atom": 34, "magnetic_order": "none"}, "notes_on_the_results": {"notes": ["No reliable coefficients were found. A vibration at Γ is imaginary, at 66i cm⁻¹, so in r²SCAN the crystal would distort, unless zero-point motion or heat holds it. The response to a strain is given only at a minimum. That vibration's kinetic energy is 37% S, 28% Cu, 20% Ag and 11% Sr. Moving the atoms along the vibration at 66i cm⁻¹ would lower the space group to Pm or C2, or further, depending on how its components are combined."]}, "run_times": {"this_property": ["r²SCAN DFPT Γ-point phonons, permittivity and Born charges with their ground state (8 atoms, 100 k-points, further k-points of its own for the field's response): 17 s on 16 vCPUs (AMD EPYC)."]}}